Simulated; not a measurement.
{"formula": "Na2CrF8", "space_group": "C2/m", "property": "a calculation that gave no result", "of": {"calculation": "magnetocrystalline anisotropy", "settings": {"functional": "r2SCAN", "self-consistent": false}}, "method": {"name": "magnetocrystalline anisotropy, for the crystal as relaxed in r²SCAN", "program": "dft"}, "notes": ["The remaining notes are on the crystal's structure and ground state.", "r²SCAN can choose the wrong magnetic order, or give one to a crystal that really has none."], "caution": "The crystal's structure or ground state is in some doubt; see the notes after the results.", "structure": {"cell": {"a": 9.566, "b": 7.096, "c": 4.623, "beta": 113.71}, "sites": [["Na", "4i", 0.3327, 0, 0.667], ["Cr", "2a", 0, 0, 0], ["F", "4i", 0.116, 0, 0.793], ["F", "4i", 0.4211, 0, 0.2792], ["F", "8j", 0.12, 0.1759, 0.2561]], "relaxed_in": "r²SCAN", "starting_structure": "a calculated one from the Alexandria database"}, "ground_state": {"method": "r²SCAN", "program": "dft", "energy_above_hull_meV_per_atom": 25, "magnetic_order": "antiferromagnetic"}, "notes_on_the_results": {"notes": ["The anisotropy is not settled, since second variation comes out unstable, and self-consistent runs alone aren't made for an order of so low a symmetry. The finest k-mesh has 72 points, with a smearing of 0.05 eV. An unstable response may be the method's fault, or the calculated collinear order may be no minimum.", "The remaining notes are on the crystal's structure and ground state.", "Without a U, the gap in r²SCAN of a compound with moments on an open d shell can be several times too narrow."]}, "run_times": {"this_calculation": ["r²SCAN single point with force-theorem magnetic anisotropy, stopped by an error, 3 runs (22 atoms, 72 k-points, spin-polarised): 51 s to 3.0 min each on 16 vCPUs (Intel Xeon), summing to 5.2 min.", "r²SCAN single point (22 atoms, 72 k-points, spin-polarised): 48 s on 16 vCPUs (Intel Xeon).", "pymatgen, Ewald sums of magnetic dipoles: 1 s on 4 vCPUs (AMD EPYC).", "Together these used 96 vCPU-minutes."]}}